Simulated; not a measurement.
{"formula": "BaSr2Mg2Ga2", "space_group": "R-3m", "property": "orbital make-up of the electronic states", "method": {"name": "r²SCAN, with Löwdin's projections of the states", "program": "our DFT code", "known_error": "In our tests on 61 crystals, our DFT code and VASP agreed within 0.05 eV on a centre and 1 point on a share nine times in ten, but another choice of orbitals often changes a share by 10 to 60% of itself, and typically moves a centre by 0.1 eV, or by 0.3 for an early metal's d and 0.7 for a metal's p."}, "notes": ["Our DFT code projects the states on free atoms' orbitals, made orthogonal by Löwdin's method, and our own script averages over energy, so counts and shares are approximate.", "A shell's centre is the mean energy of the middle 80% of its filled states, over all its element's atoms, and its marks are the means around their 10% and 90% points. Its count includes its share of the bonds, so a formally empty shell has one too.", "Energies are from the Fermi level, and states are counted down to −17 eV. A shell may have gaps between its marks, so its centre is a mean and needn't be a level. Weight in a distant band can pull a mark far out, and the centre too.", "Densities of states are of both spins, and are converged to about 5%, except beside narrow peaks and in dips. Those at the Fermi level are averaged over about 0.1 eV, so beside a steep edge they take in its tail.", "The rest of the states lies in shells that aren't named, such as most elements' outer s, or in no orbital, as between the atoms. Most metals' empty p shells aren't projected on, so their neighbours' counts and shares take in part of that weight.", "The empty d shells of Ba and Sr are projected on for the shares, and not for the counts.", "The d shells of Ba and Sr are wide enough to take in part of the neighbours' states, so their weight at the Fermi level can be too high.", "These states are calculated without spin–orbit coupling, which would split Ba 5p."], "structure": {"cell": {"a": 4.973, "c": 32.703}, "sites": [["Ba", "3a", 0, 0, 0], ["Sr", "6c", 0, 0, 0.1268], ["Mg", "6c", 0, 0, 0.406], ["Ga", "6c", 0, 0, 0.2558]], "relaxed_in": "r²SCAN", "starting_structure": "a calculated one from the Alexandria database"}, "values": {"filled_shells": {"Ba 5p": {"electrons_per_atom": 6.0, "centre_eV": -14.04, "lower_mark_eV": -14.1, "upper_mark_eV": -14.0}, "Ga 4s": {"electrons_per_atom": 1.6, "centre_eV": -5.68, "lower_mark_eV": -6.3, "upper_mark_eV": -3.2}, "Ga 4p": {"electrons_per_atom": 3.8, "centre_eV": -1.04, "lower_mark_eV": -2.8, "upper_mark_eV": -0.2}}, "states_at_the_fermi_level_per_eV_per_atom": 0.48, "mean_states_per_eV_per_atom_in_ranges_from_the_fermi_level": {"−1.5 to 0 eV": 0.74, "−0.3 to 0 eV": 0.98, "0 to 0.3 eV": 0.4, "0 to 1.5 eV": 0.53}, "shares_at_the_fermi_level_percent": {"Sr 4d": 40, "Ga 4p": 37, "Ba 5d": 13, "Ga 4s": 1, "the rest": 10}, "states_at_the_fermi_level_per_eV_per_atom_of_its_element": {"Ba 5d": 0.42, "Sr 4d": 0.67, "Ga 4s": 0.012, "Ga 4p": 0.62}}, "ground_state": {"method": "r²SCAN", "program": "our DFT code", "energy_above_hull_meV_per_atom": 68, "magnetic_order": "none"}, "notes_on_the_results": {"notes": ["Within 1.5 eV of the Fermi level the density of states, per eV and atom and averaged over about 0.1 eV, is highest (1.54) at −0.30 eV. It stays above half of that from −0.72 to −0.12 eV. Within 1.5 eV of the Fermi level it is lowest (0.27) at +0.40 eV."]}, "run_times": {"this_property": ["Our DFT code, r²SCAN single point with density of states, 2 runs (7 atoms, 8×8×8 k-mesh, 15×15×15 k-mesh for the density of states): 26 to 32 s each on 16 vCPUs (AMD EPYC).", "Of these, the runs added for the analysis of the shells (methods run: r²SCAN) used 8.5 vCPU-minutes.", "Of these, the runs added for the analysis of the Fermi level (methods run: r²SCAN) used 6.9 vCPU-minutes.", "A calculation may also rest on runs that weren't added for it."]}}